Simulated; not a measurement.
{"formula": "Li3ErSc2Se6", "space_group": "C2/m", "property": "refractive index and optical absorption", "method": {"name": "r²SCAN by independent particles, moved to HSE06's gap, without excitons, local fields, phonons or spin–orbit coupling", "program": "our DFT code", "known_error": "We have no test with 4f electrons held in the core, and in our tests on 54 other crystals with direct gaps over 1.2 eV, it missed the refractive index measured below the gap by 3% on average."}, "notes": ["The 4f electrons of Er are held in the core, so every transition from or to them is missing, and the real crystal can absorb light below these onsets.", "The onsets share the error of HSE06's gap. In our tests on six semiconductors with 4f electrons in the core, HSE06's gap was narrower than the measured one, mostly an edge of absorption, by 0.35 eV on average and by up to 0.6.", "Coordinates of k are in the reciprocal axes of the conventional cell.", "The remaining notes are on the crystal's structure and ground state.", "Er is calculated as trivalent, with its 4f electrons held in the core, so their moment and levels are left out. Its PAW file is pslibrary's, regenerated with an added f projector that was set by agreement with VASP.", "The gap in r²SCAN is typically 20 to 30% too narrow, by our tests."], "caution": "Some of these results are doubtful; see the notes after them.", "structure": {"cell": {"a": 6.78, "b": 11.745, "c": 6.81, "beta": 109.38}, "sites": [["Li", "2a", 0, 0, 0], ["Li", "4g", 0, 0.3327, 0], ["Er", "2d", 0, 0.5, 0.5], ["Sc", "4h", 0, 0.1667, 0.5], ["Se", "4i", 0.2384, 0, 0.7447], ["Se", "8j", 0.2472, 0.1716, 0.2566]], "relaxed_in": "r²SCAN", "starting_structure": "a calculated one from the Alexandria database"}, "values": {"refractive_index_at_long_wavelengths": 2.56, "electronic_permittivity": 6.56, "refractive_index_at_589_nm": 2.78, "refractive_index_at_589_nm_by_polarisation": {"perpendicular to the ab plane": 2.62, "along b": 2.86, "along a": 2.86}, "birefringence_at_long_wavelengths": 0.153, "birefringence_at_589_nm": 0.235, "abbe_number": null, "onset_of_direct_absorption_at_1_per_μm_eV": 3.04, "onset_above_band_gap_eV": 0.88, "onset_of_direct_absorption_at_10_per_μm_eV": 3.15, "direct_absorption_at_589_nm_per_μm": 0, "efficiency_of_an_ideal_solar_cell_0.5_μm_thick_by_direct_absorption_percent": 3.0}, "ground_state": {"method": "r²SCAN", "program": "our DFT code", "energy_above_hull_meV_per_atom": 4, "magnetic_order_without_4f_moments": "none"}, "notes_on_the_results": {"notes": ["Every transition is moved up by 0.56 eV, which makes the least direct gap 2.77 eV, as in HSE06. The band gap in HSE06 is 2.16 eV, and without phonons nothing is absorbed between the two.", "The transition across r²SCAN's least direct gap, at a point near k = (0, 0.75, 0), is forbidden or nearly so: its Kane energy 2|p|²/m is under 0.01 eV. The first transition at that point whose mean Kane energy is 1 eV or more lies 0.90 eV higher.", "The polarisations' onsets lie close together: their spread, from where one reaches 1 per μm to where all do, is 0.05 eV.", "Up to 10 eV, the mean ε₂, smoothed by 0.1 eV, has peaks of 12 at 3.6 eV, 9.0 at 5.4 eV and 8.0 at 7.9 eV.", "The mean index rises by 0.2236 from 656 to 486 nm, for an Abbe number of 8.0, which doesn't count, since with phonons the crystal would absorb some of that light across its indirect gap.", "Sunlight (AM1.5G) offers 11.4 mA/cm² above the band gap of 2.16 eV, of which a film 500 nm thick on a mirror, with no reflection at its front, absorbs 1.8 by direct transitions. With only the radiative loss of a perfect absorber with that gap, a film's efficiency would be 3.0%. With so indirect a gap a real film also absorbs with a phonon's help, as silicon does, and could be far more efficient."]}, "run_times": {"this_property": ["Our DFT code, HSE06 single point with band energies (12 atoms, 36 k-points, bands at 4 k-points): 52 s on 16 vCPUs (AMD EPYC).", "Our DFT code, r²SCAN single point with independent-particle optics (12 atoms, 4×4×4 k-mesh, 133 bands, k·p interpolation between the k-points): 2.0 min on 4 vCPUs (Intel Xeon).", "Our DFT code, r²SCAN single point with independent-particle optics (12 atoms, 4×4×4 k-mesh, 1 k-point for the optics, 36 empty bands): 38 s on 4 vCPUs (Intel Xeon).", "Together these used 25 vCPU-minutes."]}}